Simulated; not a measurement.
{"formula": "Au", "space_group": "P6_3/mmc", "property": "electric field gradients and quadrupole couplings", "method": {"name": "r²SCAN", "program": "dft", "known_error": "These runs use's own PAW data, which differ from the ground state's."}, "notes": ["The gradients are for atoms at rest. Vzz is the tensor's principal value of largest size. A coupling is the size of eQVzz/h, for the isotope's tabulated quadrupole moment Q (Stone, IAEA, INDC(NDS)-0833, 2021).", "Spin–orbit coupling is left out, which can move the gradients at and beside Au. In our tests it moved some heavy elements' by next to nothing, and Bi's in Bi₂Se₃ by over half."], "structure": {"cell": {"a": 2.888, "c": 4.866}, "sites": [["Au", "2c", "1/3", "2/3", 0.25]], "relaxed_in": "r²SCAN", "starting_structure": "a calculated one from the Open Quantum Materials Database"}, "values": {"sites": {"Au": {"Vzz_1e21_V_per_m2": 1.73, "asymmetry": 0.18, "Vzz_axis": "along c", "isotope": "197Au", "quadrupole_coupling_size_MHz": 22.9, "highest_NQR_line_MHz": 11.5}}}, "ground_state": {"method": "r²SCAN", "program": "dft", "energy_above_hull_meV_per_atom": 7, "magnetic_order": "none"}, "notes_on_the_results": {"notes": ["By Löwdin's projections in the DFT code, Au's d orbitals hold 9.78 electrons, and dxy + dx²−y² − (dxz + dyz)/2 − dz² is −0.01, with z along the axis of Vzz. These counts move charge from anions to cations, so they compare only between sites with like neighbours, and to about 0.03 electron. A positive imbalance makes Vzz more positive, but uneven p orbitals, which aren't counted, often outweigh it.", "The gradient at Au is less sure than the known error says. Those of linear gold(I) were 11 to 38% too small, and those of square-planar gold(III) up to 1.9 mm/s off, most of all where the measured one is near zero.", "The remaining notes are on the crystal's structure and ground state.", "The crystal's relaxation began in space group Cmcm with 2 atoms in the primitive cell, and ended within 0.03 Å of the higher symmetry of space group P6_3/mmc.", "The crystal lies 7 meV per atom above another structure of this formula, one from the Materials Project in space group Fm-3m."]}, "run_times": {"this_property": ["r²SCAN single point with electric field gradients (2 atoms, 30,600 k-points): 2.2 min on 4 vCPUs (Intel Xeon).", "r²SCAN single point with electric field gradients on a coarser k-mesh as a check (2 atoms, 11,616 k-points): 29 s on 4 vCPUs (Intel Xeon).", "r²SCAN single point (2 atoms, 6,000 k-points): 18 s on 4 vCPUs (AMD EPYC).", "Together these used 12 vCPU-minutes."]}}